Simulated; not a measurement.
{"formula": "YRhGe2", "space_group": "Immm", "property": "pair of antisites", "of": {"defect": "Ge and Rh on each other's sites", "charge": 0}, "method": {"name": "r²SCAN supercell, relaxed in a fixed cell", "program": "dft", "known_error": "It wasn't checked against measurement; in our tests larger cells changed it by up to 0.52 eV, and may change it by more where the two atoms aren't neighbours or leave their sites."}, "notes": ["Two nearby atoms of unlike elements, from among Ge, Rh and Y, were exchanged in a supercell of 48 atoms that repeats every 9.4 Å, and all atoms were relaxed in the fixed cell.", "An element's sites are numbered in the order in which the structure lists them."], "caution": "The crystal's structure or ground state is in some doubt; see the notes after the results.", "values": {"energy_to_exchange_two_nearby_atoms_eV": 1.76}, "structure": {"cell": {"a": 4.271, "b": 8.854, "c": 15.916}, "sites": [["Y", "4g", 0, 0.2364, 0], ["Y", "4i", 0, 0, 0.206], ["Rh", "8l", 0, 0.2481, 0.3534], ["Ge", "4i", 0, 0, 0.4214], ["Ge", "4j", 0.5, 0, 0.0773], ["Ge", "8l", 0, 0.3464, 0.1983]], "relaxed_in": "r²SCAN", "starting_structure": "a calculated one from the Open Quantum Materials Database"}, "ground_state": {"method": "r²SCAN", "program": "dft", "energy_above_hull_meV_per_atom": 0, "magnetic_order": "none"}, "notes_on_the_results": {"notes": ["The cheapest pair that stays exchanged is Ge1–Rh (2.45 Å), whose exchange takes 1.76 eV.", "The mean distance to the atoms that were nearest to each site goes from 2.47 to 2.53 Å with Rh on Ge1's site (2 Ge and 1 Rh, which end at 2.39 to 2.76 Å) and from 2.49 to 2.58 Å with Ge on Rh's site (1 Rh and 4 Ge, which end at 2.39 to 2.92 Å). Those atoms are each site's nearest before the swap, and needn't be so afterwards.", "The final run's finer k-points raised the swap's energy by 0.10 eV, which is included. A learned potential (PET-OMat) gave DFT its first guesses, and found no other low minimum by pushing the atoms around this pair, leaving aside any in which it goes back. Also relaxed: Ge3–Rh (2.44 Å), 0.66 eV higher; Ge2–Rh (2.49 Å), 0.79 eV higher; Ge3–Rh (2.62 Å), 1.31 eV higher; Ge1–Y1 (3.40 Å), 1.71 eV higher; another Ge1–Y1 (3.40 Å), 1.85 eV higher. Part of that comparison is only on the relaxation's coarser k-points. Rh–Y1 (3.17 Å), Rh–Y2 (3.21 Å), Ge2–Y1 (3.23 Å), another Ge2–Y1 (3.23 Å) and a third Ge2–Y1 (3.23 Å) don't count, since on relaxing one of the two atoms goes back to its own site. Further pairs were relaxed only with that potential, which puts Ge3–Y1 (3.30 Å), Ge3–Y2 (2.96 Å), Ge3–Y2 (3.07 Å) and 8 more higher, though it can misrank them, but can't rule out Rh–Y1 (5.53 Å).", "The remaining notes are on the crystal's structure and ground state.", "Learned potentials relaxed some other structures of this formula and put them higher, and DFT didn't calculate them, so one may still be lower."]}, "run_times": {"this_property": ["The learned potential PET-OMat, relaxations of a supercell with an antisite pair, 2 runs (48 atoms): 54 s (9 defect positions) and 57 s (14 defect positions) on 16 vCPUs (AMD EPYC).", "r²SCAN relaxation in a fixed cell, 12 runs (48 atoms, 3×3×3 k-mesh): from 67 s (5 steps) to 4.3 min (26 steps) on 16 vCPUs (AMD EPYC), summing to 29 min.", "r²SCAN single point, 23 runs: from 78 s (48 atoms, 3×3×3 k-mesh, spin-polarised) to 3.4 min (48 atoms, 160 k-points) on 16 vCPUs (AMD EPYC), summing to 41 min.", "r²SCAN single point (16 atoms, 81 k-points): 30 s on 4 vCPUs (AMD EPYC).", "Together these used 19 vCPU-hours.", "Its runs, timed or not, include those on the perfect crystal."]}}